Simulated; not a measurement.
{"formula": "MgCo6P4", "space_group": "P-6m2", "property": "surface energy and work function", "of": {"face": "(0 0 0 1)", "terminations": ["MgCo3P, with Co3P3 at 1.68 Å beneath it as cut", "Co3P3, with MgCo3P at 1.68 Å beneath it as cut"]}, "method": {"name": "r²SCAN on a slab", "program": "dft", "known_error": "In our r²SCAN tests on four faces of Fe and Ni, work functions were 0.25 to 1.0 eV too low, and Fe's mean surface energy matched measurement; other magnets' are untested."}, "notes": ["Those differ slightly, which adds to the error of any difference between the runs, and can by itself fail a check.", "The surface stress is rough: in our test on one face of a metal, it went from 0.8 to 1.9 N/m with the mesh and the thickness.", "The moments are sizes, for each element's outermost atoms, however deep those lie. Each is within a sphere whose radius is about 0.4 of its atom's shortest bond, so a change in that bond at the face changes the value by that alone.", "The cut breaks 24.6 Co–P (2.25 to 2.31 Å), 16.4 Co–Co (2.61 Å), 8.2 Mg–Co (2.80 Å) and 8.2 Mg–P (2.68 Å) bonds per nm², for the two new faces together.", "The slab's two sides differ, so its energy and stress are their means, and any pair of numbers is in the order of the terminations.", "The slab is bare and stoichiometric. A learned potential (PET-OMat) chose its cut and starting positions, from which r²SCAN relaxed it, with its middle held. A reconstruction may have been missed, and no other thickness was tried."], "caution": "Some of these results are doubtful; see the notes after them.", "values": {"mean_surface_energy_J_per_m2": 2.2, "work_function_eV": [4.35, 5.11], "mean_tensile_surface_stress_averaged_over_directions_N_per_m": 0.8, "outer_atoms_move_out_from_slab_middle_A": [{"Mg": 0.0, "Co": -0.14, "P": 0.06}, {"Co": -0.12, "P": 0.02}], "moment_within_spheres_of_topmost_atoms_μB": [{"Co": 1.32}, {"Co": 0.74}], "their_moment_within_spheres_in_the_crystal_μB": [{"Co": 0.49}, {"Co": 0.27}]}, "structure": {"cell": {"a": 6.501, "c": 3.355}, "sites": [["Mg", "1a", 0, 0, 0], ["Co", "3j", 0.5353, 0.4647, 0], ["Co", "3k", 0.1995, 0.8005, 0.5], ["P", "1c", "1/3", "2/3", 0], ["P", "3k", 0.8148, 0.1852, 0.5]], "relaxed_in": "r²SCAN", "starting_structure": "a measured one from the Crystallography Open Database", "slab": {"atoms": 44, "thickness_A": 13.4, "surface_cell": {"a": 6.5, "b": 6.5, "gamma": 120.0}}}, "ground_state": {"method": "r²SCAN", "program": "dft", "energy_above_hull_meV_per_atom": 0, "magnetic_order": "ferromagnetic", "kind_of_order_is_decided_in_this_method": false}, "notes_on_the_results": {"notes": ["The slab was started in the crystal's magnetic order, and no other was tried, but the spins of some Co atoms near a face turned over.", "The remaining notes are on the crystal's structure and ground state.", "The magnetic order is undecided, since the lowest states are too close to rank with confidence. DFT often gives a metal weak moments that the real one lacks, so this one's may not be real."]}, "run_times": {"this_property": ["The learned potential PET-OMat, first guess at the structure, which DFT may not use (11 atoms): 13 s on 4 vCPUs (Intel Xeon).", "The learned potential PET-OMat, screening and relaxations of candidate slabs, 3 runs (at most 96 atoms): from 46 s (1 face) to 3.5 min (10 faces) on 16 vCPUs (AMD EPYC), summing to 5.7 min.", "r²SCAN relaxation in a fixed cell, 2 runs (spin-polarised, cell with vacuum): 17 min (22 atoms, 66 k-points, 5 steps) and 67 min (55 atoms, 36 k-points, 4 steps) on 16 vCPUs (AMD EPYC).", "r²SCAN single point, 2 runs (spin-polarised, cell with vacuum): 55 s (22 atoms, 153 k-points) and 9.4 min (55 atoms, 81 k-points) on 16 vCPUs (AMD EPYC).", "r²SCAN single point (11 atoms, 2,511 k-points, spin-polarised): 8 s on one H100 GPU.", "r²SCAN relaxation in a fixed cell, with its SCF unconverged (22 atoms, 66 k-points, spin-polarised, cell with vacuum, 1 step): 7.5 min on 16 vCPUs (AMD EPYC).", "r²SCAN single point (11 atoms, 1,836 k-points, spin-polarised): 32 min on 4 vCPUs (Intel Xeon Platinum 8375C).", "r²SCAN relaxation in a fixed cell, 2 runs (44 atoms, 36 k-points, spin-polarised, cell with vacuum, 6 steps): 3.1 to 3.2 min each on 16 vCPUs (AMD EPYC).", "r²SCAN single point, 4 runs (spin-polarised): from 26 s (11 atoms, 1,620 k-points) to 3.4 min (44 atoms, 81 k-points, cell with vacuum) on 16 vCPUs (AMD EPYC), summing to 7.8 min.", "Together these used 34 vCPU-hours and 8 s of an H100.", "These runs were for 4 cuts of its faces together."]}}